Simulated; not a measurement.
{"formula": "Ni6Cu5Zn", "space_group": "Immm", "property": "relaxed structure and formation energy", "method": {"name": "r²SCAN", "program": "dft", "known_error": "On magnetic metals in our tests, it missed measured formation enthalpies by 0.08 eV per atom and volumes by 2% on average. Its competing phases and elements may have used any of our builds. Put on one zero, their energies agreed within 0.13 meV per atom in nine of ten, but about one magnetic run in fifty ended in another state."}, "notes": ["A learned potential took the relaxation's first steps, and DFT finished it. No distortion of lower symmetry was looked for, except any that an order of spins or orbitals brings, so the crystal may be unstable against one.", "The hull is built from a list of measured and predicted phases of these elements, in the same method. Most of those were relaxed by a learned potential and then loosely by DFT, which in a few left the potential's cell as it was.", "In our tests the cohesive energies of 22 transition metals missed by 0.4 eV per atom on average, and a compound carries its elements' errors in proportion.", "The states at the Fermi level are averaged over about 0.1 eV.", "A label such as Ni1 counts that element's sites, in the structure's order.", "The formation energy is relative to ferromagnetic fcc Ni, fcc Cu and hcp Zn.", "Our list of phases has no other structure of this formula, so none was compared."], "caution": "Some of these results are doubtful; see the notes after them.", "values": {"formation_energy_eV_per_atom": 0.024, "energy_above_hull_meV_per_atom": 66, "cohesive_energy_eV_per_atom": 4.05, "band_gap_eV": 0.0, "states_at_fermi_level_per_eV_per_atom": 0.78, "unenhanced_sommerfeld_coefficient_mJ_per_K2_per_mol_of_atoms": 1.85, "density_g_per_cm3": 9.25, "volume_Å3_per_atom": 11.0, "magnetic_order": "ferromagnetic", "kind_of_order_is_decided_in_this_method": false, "net_moment_μB_per_formula_unit": 1.7, "dimensions_of_bonding": 3, "is_polar": false, "nearest_neighbours_Å": {"Ni–Cu": 2.46, "Ni–Zn": 2.49}, "neighbours": {"Ni1": "6 Cu (4 at 2.48 and 2 at 2.50 Å), 2 Zn at 2.49 Å and 4 Ni at 2.52 Å [cuboctahedron]", "Ni2": "7 Cu (1 at 2.46 and 6 at 2.49 Å), 1 Zn at 2.49 Å and 4 Ni (2 at 2.51 and 2 at 2.52 Å) [cuboctahedron]", "Cu1": "8 Ni (4 at 2.48 and 4 at 2.49 Å) and 4 Cu at 2.52 Å [cuboctahedron]", "Cu2": "8 Ni (2 at 2.48 and 6 at 2.49 Å) and 4 Cu (2 at 2.51 and 2 at 2.52 Å) [cuboctahedron]", "Cu3": "8 Ni (2 at 2.46, 4 at 2.49 and 2 at 2.50 Å), 2 Cu at 2.51 Å and 2 Zn at 2.54 Å [cuboctahedron]", "Zn": "8 Ni at 2.49 Å and 4 Cu at 2.54 Å [cuboctahedron]"}, "shortest_distances_of_other_pairs_Å": {"Zn–Zn": 3.57}, "lowest_mixture_of_other_formulas": [{"formula": "Cu", "share_of_atoms": 0.417}, {"formula": "Ni", "share_of_atoms": 0.417}, {"formula": "NiZn", "space_group": "P4/mmm", "share_of_atoms": 0.167, "formation_energy_eV_per_atom": -0.254, "structure_is_from": "the Materials Project"}], "energy_above_that_mixture_meV_per_atom": 66}, "structure": {"cell": {"a": 3.566, "b": 6.933, "c": 10.68}, "sites": [["Ni", "4g", 0, 0.2495, 0], ["Ni", "8l", 0, 0.2502, 0.3328], ["Cu", "2b", 0, 0.5, 0.5], ["Cu", "4i", 0, 0, 0.1662], ["Cu", "4j", 0.5, 0, 0.3312], ["Zn", "2c", 0.5, 0.5, 0]], "relaxed_in": "r²SCAN", "before_relaxation": {"source": "a calculated one from the Alexandria database", "space_group": "Immm", "cell": {"a": 3.598, "b": 7.11, "c": 10.726}, "sites": [["Ni", "4g", 0, 0.2495, 0], ["Ni", "8l", 0, 0.2502, 0.3328], ["Cu", "2b", 0, 0.5, 0.5], ["Cu", "4i", 0, 0, 0.1661], ["Cu", "4j", 0.5, 0, 0.331], ["Zn", "2c", 0.5, 0.5, 0]]}}, "notes_on_the_results": {"notes": ["The magnetic order is undecided, since the lowest states are too close to rank with confidence. DFT often gives a metal weak moments that the real one lacks, so this one's may not be real."]}, "run_times": {"relaxation_and_ground_state": ["The learned potential PET-OMat, first guess at the structure, which DFT may not use (12 atoms): 10 s on 4 vCPUs (AMD EPYC).", "r²SCAN single point, 9 runs (12 atoms): from 15 s (80 k-points, spin-polarised) to 2.2 min (324 k-points, spin-polarised, light settings) on 4 vCPUs (Intel Xeon), summing to 12 min.", "r²SCAN single point, 25 runs: from 7 s (12 atoms, 768 k-points) to 3.7 min (24 atoms, 200 k-points, spin-polarised, light settings) on 16 vCPUs, summing to 16 min.", "r²SCAN relaxation, 3 runs: from 12 s (12 atoms, 288 k-points, spin-polarised, 6 steps) to 41 s (24 atoms, 384 k-points, spin-polarised, 5 steps) on 16 vCPUs (AMD EPYC), summing to 69 s.", "r²SCAN single point with band energies (12 atoms, 768 k-points, bands at 260 k-points, spin-polarised): 23 s on 16 vCPUs (AMD EPYC).", "Together these used 5.4 vCPU-hours."]}}